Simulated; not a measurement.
{"material": "amorphous Ge₂₅Sb₂₅Se₂₈Te₂₂", "family": "selector and phase-change alloys", "design": {"base": "Sb", "second": "Ge", "second_percent": 25, "third": "Se", "third_percent": 28, "fourth": "Te", "fourth_percent": 22}, "nominal_atomic_percent": {"Ge": 25.0, "Sb": 25.0, "Se": 28.0, "Te": 22.0}, "method": "One cell of this glass, which learned potentials quenched from the melt and DFT then relaxed. One cell's values scatter about the glass's. The melts were cooled under a load, which was chosen to bring six trial glasses near their measured densities. So fast a quench leaves more disorder than a real glass has, and the composition may really crystallise or unmix. VASP then calculated the cells in r²SCAN+rVV10 at one k-point, without spin. A cell counts as relaxed if no force is over 0.15 eV/Å. A learned potential proposes how the ions follow a strain or a field, and directions in which it slides are pinned. That can leave one cell's modulus a fifth too high. The moduli are Voigt's averages, an upper bound. Neighbours are counted within 0.4 Å of the sum of their covalent radii but not across four-membered rings, and their means are over the atoms. The mean bond length averages each kind of bond's median. The formation energy is from the elements' crystals and molecules, whose runs had their own cutoff and k-meshes, with no correction. The electrons' responses are plain r²SCAN's. The spectrum is of independent electrons on a finer mesh, with the empty bands raised by HSE06's shift. Tauc's line is fitted where α is 100,000 to 400,000 per cm. The index is at 1550 nm, from that spectrum alone. The index leaves out the defects' absorption, below the Tauc gap or under 0.25 eV in r²SCAN. A nearly gapless cell's index can be a fifth from the others'.", "check_against_measurements": {"summary": "Against measurements on chalcogenide films and glasses, this method's mean error, and its root-mean-square error in a change, were: density 3% low and 4% (32 cases, and 1 with no value); Young's modulus 14% low and 20% (32 cases); index 7% high and 11% (18 cases); dielectric constant κ 4% high and 24% (8 cases, and 2 with no value); Tauc gap 22% low and 29% (27 cases). Over amorphous materials of all sorts, they were 1% high and 2% for 50 bond lengths, and 1% high and 13% for 53 coordination numbers. Between like materials the Tauc gap did no better than predicting no change. There were too few cases to judge dielectric constant κ. No formation energy or thermal conductivity was compared.", "properties": {"density": {"bar": "met", "least_change_taken_as_resolved": "10%"}, "Young's modulus": {"bar": "missed, with an error in a change of 20%, against a bar of 13% and 44% for predicting no change", "least_change_taken_as_resolved": "22%"}, "refractive index": {"bar": "missed, with an error in a change of 11%, against a bar of 3.5% and 22% for predicting no change", "least_change_taken_as_resolved": "13%"}, "mean bond length": {"bar": "missed, with an error in a change of 2.7% among films, against a bar of 2% and 22% for predicting no change", "least_change_taken_as_resolved": "4%"}, "mean coordination number": {"bar": "missed, with an error in a change of 13% (15% among films), against a bar of 10% and 69% for predicting no change", "least_change_taken_as_resolved": "17%"}}, "failed": {"Tauc gap, between like materials": "an error in a change of 29%, against a bar of 9% and 24% for predicting no change"}}, "atoms_in_the_cell": {"Ge": 24, "Sb": 24, "Se": 27, "Te": 21}, "density_g_per_cm3": 5.46, "youngs_modulus_gpa": 26.191, "mean_coordination": 2.833, "mean_bond_length_angstrom": 2.677, "formation_energy_ev_per_atom": -0.06, "static_dielectric_constant": 32.754, "refractive_index": 4.47, "tauc_gap_ev": 0.768, "bulk_modulus_gpa": 19.217, "shear_modulus_gpa": 10.289, "electronic_dielectric_constant": 16.053, "hse06_gap_between_levels_at_gamma_ev": 0.72, "failures": [], "structure_from_the_learned_potential": {"cubic_cell_side_angstrom": 14.267, "positions_angstrom": {"Ge": [[2.946, 1.782, 0.44], [13.3, 11.651, 1.619], [11.378, 8.246, 1.422], [13.996, 9.524, 9.976], [4.231, 4.509, 2.17], [9.68, 9.548, 12.178], [8.414, 2.624, 13.401], [0.019, 10.323, 13.926], [0.609, 6.317, 1.342], [9.844, 3.005, 4.405], [3.646, 8.576, 8.26], [3.159, 5.257, 10.481], [1.717, 12.406, 7.601], [12.976, 4.758, 4.233], [13.42, 10.505, 5.873], [8.254, 7.713, 0.055], [9.055, 13.536, 12.004], [7.461, 0.499, 5.29], [1.685, 11.231, 12.342], [6.895, 12.725, 13.192], [1.386, 8.633, 0.798], [1.101, 4.569, 13.923], [8.977, 4.447, 0.866], [3.633, 9.762, 11.551]], "Sb": [[11.943, 14.197, 1.909], [14.09, 14.232, 3.861], [2.265, 2.026, 6.467], [10.001, 12.764, 3.415], [8.113, 6.209, 11.659], [12.448, 2.913, 12.178], [11.967, 9.28, 7.825], [11.521, 1.119, 8.96], [4.63, 7.841, 1.847], [7.71, 5.893, 5.111], [10.683, 11.789, 8.872], [3.286, 7.542, 5.745], [7.77, 11.214, 9.096], [13.81, 5.194, 7.783], [5.319, 3.113, 10.476], [8.219, 3.378, 10.781], [5.262, 0.682, 8.838], [5.622, 4.635, 8.003], [7.74, 10.259, 2.637], [4.986, 11.835, 5.383], [8.007, 8.555, 7.956], [3.673, 0.477, 12.087], [1.129, 2.751, 3.836], [7.801, 0.281, 2.625]], "Se": [[3.48, 4.142, 13.925], [2.182, 13.198, 13.536], [3.578, 2.106, 2.851], [13.153, 0.706, 10.933], [9.206, 7.625, 2.419], [2.003, 8.334, 10.118], [1.137, 12.468, 2.564], [7.626, 3.652, 3.736], [12.581, 5.94, 1.947], [2.527, 13.819, 5.592], [5.021, 5.562, 5.015], [1.479, 10.218, 6.219], [6.864, 5.662, 0.153], [7.367, 12.54, 6.206], [10.186, 0.954, 13.34], [2.755, 9.484, 2.575], [7.421, 10.292, 11.535], [11.2, 2.546, 2.551], [10.772, 4.934, 5.403], [8.154, 4.858, 7.509], [13.831, 6.647, 5.646], [0.37, 11.796, 10.421], [10.873, 11.86, 11.531], [2.077, 5.541, 3.098], [5.328, 12.94, 11.261], [9.662, 1.209, 5.995], [6.282, 9.459, 0.602]], "Te": [[12.911, 13.06, 6.201], [5.333, 7.069, 9.773], [12.939, 9.594, 3.322], [10.476, 5.745, 13.193], [9.711, 11.354, 0.919], [13.064, 8.644, 12.384], [2.456, 0.694, 9.39], [5.51, 2.053, 6.257], [0.184, 2.283, 0.504], [5.685, 9.049, 4.947], [11.145, 3.836, 9.766], [8.725, 0.423, 9.651], [0.221, 4.873, 11.513], [2.398, 5.14, 7.845], [6.302, 1.195, 14.048], [4.275, 11.127, 8.387], [9.951, 7.762, 9.938], [13.643, 2.481, 6.799], [9.753, 9.256, 5.89], [5.804, 12.583, 2.478], [3.287, 7.688, 13.465]]}}, "structure_relaxed_by_dft": {"cubic_cell_side_angstrom": 14.231, "positions_angstrom": {"Ge": [[1.651, 13.936, 0.715], [13.338, 11.48, 1.694], [11.504, 8.161, 1.35], [14.146, 10.309, 10.097], [4.429, 3.291, 1.496], [9.732, 9.633, 12.198], [8.304, 2.688, 13.449], [0.222, 10.221, 14.046], [0.672, 6.01, 1.322], [9.914, 3.025, 4.297], [3.401, 8.764, 8.28], [3.17, 5.273, 10.37], [1.731, 12.832, 8.151], [13.028, 4.8, 4.188], [13.287, 10.345, 5.915], [8.368, 7.793, 0.148], [9.014, 13.564, 11.869], [7.684, 0.492, 5.298], [2.137, 11.145, 12.776], [6.959, 12.498, 12.97], [1.369, 8.344, 0.897], [1.034, 4.356, 13.749], [9.122, 4.462, 0.952], [3.761, 9.606, 11.621]], "Sb": [[12.007, 13.997, 1.822], [13.96, 14.171, 3.986], [2.264, 2.224, 6.098], [10.145, 12.529, 3.384], [7.718, 6.202, 11.863], [12.241, 3.154, 11.98], [11.887, 9.193, 8.063], [11.517, 1.319, 8.805], [4.651, 7.523, 1.78], [7.809, 5.886, 4.9], [10.558, 11.757, 8.744], [2.661, 8.212, 5.68], [7.651, 11.265, 9.043], [13.726, 5.215, 7.788], [5.206, 3.056, 10.477], [8.007, 3.497, 10.844], [5.385, 0.673, 8.802], [5.493, 4.644, 7.413], [7.613, 10.231, 2.749], [5.071, 12.147, 5.646], [7.845, 8.559, 7.959], [3.999, 1.061, 12.303], [1.167, 2.679, 3.351], [8.063, 0.203, 2.681]], "Se": [[3.368, 3.869, 13.557], [3.511, 12.475, 14.197], [3.127, 1.194, 2.28], [13.012, 0.921, 10.853], [9.365, 7.594, 2.449], [1.863, 8.585, 10.21], [1.182, 12.336, 2.767], [7.675, 3.596, 3.585], [12.549, 5.838, 1.841], [2.181, 13.87, 5.798], [5.133, 5.819, 5.097], [1.473, 10.54, 5.988], [6.919, 5.665, 0.302], [7.639, 12.472, 6.199], [10.002, 0.953, 13.382], [2.812, 9.21, 2.611], [7.367, 10.352, 11.557], [11.286, 2.469, 2.49], [10.803, 4.997, 5.274], [8.107, 4.873, 7.278], [13.737, 6.756, 5.644], [0.92, 12.307, 11.064], [10.857, 11.907, 11.41], [2.222, 5.202, 2.974], [5.348, 13.292, 11.221], [9.798, 1.356, 6.02], [6.181, 9.389, 0.742]], "Te": [[12.547, 12.89, 6.139], [5.228, 7.088, 9.431], [13.04, 9.395, 3.356], [10.341, 5.886, 13.058], [9.549, 11.245, 0.897], [13.095, 8.984, 12.248], [2.552, 0.964, 9.303], [5.485, 1.841, 5.985], [13.875, 2.29, 0.094], [5.396, 9.311, 5.223], [11.089, 4.054, 9.308], [8.708, 0.532, 9.561], [0.174, 4.988, 11.368], [2.388, 5.289, 7.816], [6.094, 1.403, 0.069], [4.171, 11.312, 8.607], [9.696, 7.801, 10.019], [13.671, 2.568, 6.667], [9.889, 9.123, 6.035], [5.894, 12.61, 2.653], [3.297, 7.479, 13.448]]}}, "run_times": ["melt and quench on a learned NEP in LAMMPS, and an anneal on PET-MAD-S 1.6, 6 runs (96 to 104 atoms): 905 to 1,396 s each on 4 vCPUs (AMD EPYC).", "r²SCAN+rVV10 relaxation in VASP, 6 runs (96 to 104 atoms): 670 to 2,242 s each on 16 vCPUs (AMD EPYC).", "r²SCAN response to a field in VASP, with no result: 6,214 s on 16 vCPUs (AMD EPYC).", "r²SCAN+rVV10 elastic constants in VASP, 6 runs (96 to 104 atoms): 800 to 2,424 s each on 16 vCPUs (AMD EPYC).", "HSE06 levels in VASP, 4 runs (96 to 104 atoms): 202 to 351 s each on 16 vCPUs (AMD EPYC).", "r²SCAN optical spectrum in VASP, 4 runs (96 to 104 atoms): 440 to 820 s each on 16 vCPUs (AMD EPYC, Intel Xeon).", "r²SCAN response to a field in VASP, 3 runs (96 to 104 atoms): 3,232 to 4,228 s each on 16 vCPUs (AMD EPYC, Intel Xeon).", "r²SCAN+rVV10 force constants in VASP, 3 runs (96 to 104 atoms): 713 to 943 s each on 16 vCPUs (AMD EPYC, Intel Xeon)."]}